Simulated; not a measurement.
{"formula": "Mg6Rh5Ga", "space_group": "Immm", "property": "relaxed structure and formation energy", "method": {"name": "r²SCAN", "program": "dft", "known_error": "On alloys and other crystals with few anions or none in our tests, it missed measured formation enthalpies by 0.05 eV per atom and volumes by 1.5% on average. Its competing phases and elements may have used any of our builds. Put on one zero, their energies agreed within 0.13 meV per atom in nine of ten, but about one magnetic run in fifty ended in another state."}, "notes": ["A learned potential took the relaxation's first steps, and DFT finished it. No distortion of lower symmetry was looked for, except any that an order of spins or orbitals brings, so the crystal may be unstable against one.", "The hull is built from a list of measured and predicted phases of these elements, in the same method. Most of those were relaxed by a learned potential and then loosely by DFT, which in a few left the potential's cell as it was.", "In our tests the cohesive energies of 22 transition metals missed by 0.4 eV per atom on average, and a compound carries its elements' errors in proportion.", "The states at the Fermi level are averaged over about 0.1 eV.", "A label such as Mg1 counts that element's sites, in the structure's order.", "The formation energy is relative to hcp Mg, fcc Rh and α-Ga.", "Our list of phases has no other structure of this formula, so none was compared."], "structure": {"cell": {"a": 4.349, "b": 6.411, "c": 12.954}, "sites": [["Mg", "4g", 0, 0.2257, 0], ["Mg", "8l", 0, 0.2622, 0.3269], ["Rh", "2b", 0, 0.5, 0.5], ["Rh", "4i", 0, 0, 0.1695], ["Rh", "4j", 0.5, 0, 0.3491], ["Ga", "2c", 0.5, 0.5, 0]], "relaxed_in": "r²SCAN", "before_relaxation": {"source": "a calculated one from the Alexandria database", "space_group": "Immm", "cell": {"a": 4.399, "b": 6.47, "c": 13.05}, "sites": [["Mg", "4g", 0, 0.2252, 0], ["Mg", "8l", 0, 0.2626, 0.3267], ["Rh", "2b", 0, 0.5, 0.5], ["Rh", "4i", 0, 0, 0.1695], ["Rh", "4j", 0.5, 0, 0.3492], ["Ga", "2c", 0.5, 0.5, 0]]}}, "values": {"formation_energy_eV_per_atom": -0.493, "energy_above_hull_meV_per_atom": 47, "cohesive_energy_eV_per_atom": 3.85, "band_gap_eV": 0.0, "states_at_fermi_level_per_eV_per_atom": 0.26, "unenhanced_sommerfeld_coefficient_mJ_per_K2_per_mol_of_atoms": 0.62, "density_g_per_cm3": 6.71, "volume_Å3_per_atom": 15.05, "magnetic_order": "none", "dimensions_of_bonding": 3, "is_polar": false, "nearest_neighbours_Å": {"Mg–Rh": 2.61, "Mg–Ga": 2.8}, "neighbours": {"Mg1": "6 Rh (2 at 2.61 and 4 at 2.63 Å), 2 Ga at 2.80 Å and 5 Mg (1 at 2.89 and 4 at 3.12 Å)", "Mg2": "7 Rh at 2.64 to 2.76 Å, 1 Ga at 2.80 Å and 5 Mg (2 at 2.95, 1 at 3.05 and 2 at 3.12 Å)", "Rh1": "8 Mg (4 at 2.61 and 4 at 2.71 Å), 4 Rh at 3.09 Å and 2 Ga at 3.21 Å", "Rh2": "8 Mg (2 at 2.63, 2 at 2.64 and 4 at 2.66 Å) and 2 Rh at 3.09 Å", "Rh3": "8 Mg (2 at 2.63, 2 at 2.74 and 4 at 2.76 Å) and 2 Ga at 2.92 Å", "Ga": "8 Mg at 2.80 Å and 6 Rh (4 at 2.92 and 2 at 3.21 Å)"}, "lowest_mixture_of_other_formulas": [{"formula": "Mg2Rh", "space_group": "I4/mmm", "share_of_atoms": 0.5, "formation_energy_eV_per_atom": -0.429, "structure_is_from": "the Materials Project"}, {"formula": "Mg2Rh3Ga", "space_group": "P-3m1", "share_of_atoms": 0.5, "formation_energy_eV_per_atom": -0.651, "structure_is_by_analogy": true}], "energy_above_that_mixture_meV_per_atom": 47}, "notes_on_the_results": {"notes": ["No lower state came from starting with parallel spins."]}, "run_times": {"relaxation_and_ground_state": ["The learned potential PET-MAD, first guess at the structure, which DFT may not use (12 atoms): 18 s on 4 vCPUs (Intel Xeon).", "r²SCAN single point, 5 runs (12 atoms): from 10 s (192 k-points, light settings) to 20 s (192 k-points, spin-polarised, light settings) on 4 vCPUs (AMD EPYC), summing to 84 s.", "r²SCAN relaxation (12 atoms, 192 k-points, 5 steps): 13 s on 16 vCPUs (AMD EPYC).", "r²SCAN single point with band energies (12 atoms, 243 k-points, bands at 220 k-points): 19 s on 16 vCPUs (AMD EPYC).", "Together these used 15 vCPU-minutes."]}}